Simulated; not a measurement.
{"formula": "PdS", "space_group": "P4_2/m", "property": "point defect", "of": {"defect": "S vacancy"}, "method": {"name": "HSE06 supercell at one k-point, with the atoms held where r²SCAN left them after a search in PBEsol, and corrected for its size", "program": "VASP 6.6.1, with our DFT code for the band gap and the permittivities, our DFT code for the step to the valence-band top, and pydefect 0.10.1 for the correction", "known_error": "Seven anion vacancies' levels were 0.5 eV from measured ones on average. Any check of this hybrid's levels against measurement, here or in the notes, used r²SCAN's step from the supercell's highest filled level to the valence-band top. None was repeated with the hybrid's own step, which is used here. That step is calculated in our DFT code, and is taken to be the same in VASP."}, "caution": "Some of these results are doubtful; see the notes after them.", "structure": {"cell": {"a": 6.474, "c": 6.636}, "sites": [["Pd", "2c", 0, 0.5, 0], ["Pd", "2e", 0, 0, 0.25], ["Pd", "4j", 0.4681, 0.2573, 0], ["S", "8k", 0.193, 0.3079, 0.2287]], "relaxed_in": "r²SCAN", "starting_structure": "a measured one from the Crystallography Open Database"}, "values": {"host_band_gap_eV": 0.85, "stable_charges": [2, 1, 0], "further_charges_may_be_stable": true, "transition_levels": [{"charges": "+2/+1", "above_valence_band_eV": 0.39, "below_conduction_band_eV": 0.46}, {"charges": "+1/0", "above_valence_band_eV": 0.62, "below_conduction_band_eV": 0.24}]}, "ground_state": {"method": "r²SCAN", "program": "our DFT code", "energy_above_hull_meV_per_atom": 0, "magnetic_order": "none"}, "notes_on_the_results": {"notes": ["Charges from +2 to 0 were calculated, in a supercell of 64 atoms whose images lie 11.3 Å apart. There, at one mean-value k-point, away from Γ, VASP relaxed six defect structures with PBEsol, and then, with r²SCAN, the best at each charge that the defect held. A relaxation stops, often at its first step in the second functional, once it is predicted to gain under 4 meV more in the first or 8 meV in the second, and that gain is counted. One that runs out of steps may have up to 50 meV left. The size correction (after Kumagai and Oba) uses a static permittivity of 18 to 20 by axis, from our DFT code's perturbation theory with r²SCAN. That functional gives this crystal a direct gap of only 0.29 eV, so the permittivity is a rough one, from a coarse k-mesh that avoids the points of high symmetry.", "VASP then ran HSE06 on three of the defect's structures and on the perfect cell, with the atoms held. Those are the states that were stable in r²SCAN or might become so, and the hybrid hasn't tested any other charge. The valence-band top is the perfect cell's highest level, moved by HSE06's own step from its k-point to the true top, and the gap of 0.9 eV is HSE06's by our DFT code. The step from the perfect cell's highest filled level to the valence-band top is 0.13 eV, by two HSE06 runs in our DFT code on r²SCAN's structures: the perfect supercell at its one k-point, and the crystal's own cell on a k-mesh. Having only one k-point shifts that level, usually downwards through the exact exchange, and counting the step from it cancels that error.", "As the Fermi level rises through the gap, the defect's charge goes from +2 to +1, then 0. (+2/+1) lies 0.39 eV above the valence-band top and 0.46 eV below the conduction-band bottom. (+1/0) lies 0.62 eV above the valence-band top and 0.24 eV below the conduction-band bottom. No negative state was found to be stable in the gap.", "Counting from the valence-band top, the study from r²SCAN's energies, in the same gap, has (+2/+1) at 0.60 eV; (+1/0) at 0.75 eV.", "At a charge of +2, its 4 nearest Pd (at first 2.33 to 2.36 Å away) move by under 0.05 Å on average. At a charge of +1, with one unpaired electron and 32% of the atoms' spin on three Pd, its 4 nearest Pd (at first 2.33 to 2.36 Å away) move about 0.05 Å inwards. At a charge of 0, its 4 nearest Pd (at first 2.33 to 2.36 Å away) move about 0.05 Å inwards.", "No run was made at a negative charge, since the search stops where PBEsol shows no level of the defect's own for more electrons, so such a state isn't ruled out.", "The charge +1 is stable by only 0.11 eV, which is within this method's error, so it may not be stable at all.", "The remaining notes are on the crystal's structure and ground state.", "In r²SCAN, a gap as narrow as this crystal's is often half the real one, or less."]}, "run_times": {"this_property": ["Our DFT code, r²SCAN single point (16 atoms, 36 k-points): 7 s on 4 vCPUs (Intel Xeon 6975P-C).", "Our DFT code, HSE06 single point with band energies (16 atoms, 54 k-points, bands at 4 k-points): 82 s on 16 vCPUs (AMD EPYC).", "Our DFT code, HSE06 single point (16 atoms, 54 k-points): 77 s on 16 vCPUs (Intel Xeon).", "Our DFT code, r²SCAN single point with band energies (16 atoms, 5×5×5 k-mesh, bands at 4 k-points): 16 s on 4 vCPUs (Intel Xeon Platinum 8488C).", "Our DFT code, r²SCAN DFPT permittivity and Born charges with their ground state (16 atoms, 32 k-points): 11 min on 4 vCPUs (Intel Xeon Platinum 8488C).", "Our DFT code, r²SCAN DFPT Γ-point phonons with their ground state (16 atoms, 32 k-points): 68 min on 4 vCPUs (Intel Xeon Platinum 8259CL).", "pydefect, finite-size charge corrections, 7 runs: 2 to 3 s each on 4 vCPUs, summing to 18 s.", "Our DFT code, HSE06 single point of the perfect supercell for the step to the valence-band top (64 atoms, 1 k-point): 34 s on 16 vCPUs (Intel Xeon).", "Our DFT code, HSE06 single point with band edges for the step to the valence-band top (16 atoms, 64 k-points): 33 s on 16 vCPUs (Intel Xeon).", "Its runs, timed or not, include those on the perfect crystal, and the semilocal search for the defect's structures."]}}